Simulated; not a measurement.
{"formula": "Y2Co(SO4)2(TeO3)2", "space_group": "P-1", "property": "relaxed structure and formation energy", "method": {"name": "r²SCAN+U (U = 2.3 eV on Co)", "program": "dft", "known_error": "On oxides and halides with a U in our tests, it missed measured formation enthalpies by 0.03 eV per atom and volumes by 1% on average. Its competing phases and elements may have used any of our builds. Put on one zero, their energies agreed within 0.13 meV per atom in nine of ten, but about one magnetic run in fifty ended in another state."}, "notes": ["A learned potential took the relaxation's first steps, and DFT finished it. No distortion of lower symmetry was looked for, except any that an order of spins or orbitals brings, so the crystal may be unstable against one.", "The values with spin–orbit coupling rest on a further run, with no atom moved and the spins started along c. All the others leave it out.", "The hull is built from a list of measured and predicted phases of these elements, in the same method. Most of those were relaxed by a learned potential and then loosely by DFT, which in a few left the potential's cell as it was.", "The energies of the metals with a U, and of O₂, F₂ and Cl₂, each have a shift that is fitted to measured formation enthalpies.", "A label such as O1 counts that element's sites, in the structure's order.", "A crystal with this formula and space group has been made, but this one began from another, predicted structure, and needn't have the same arrangement of atoms.", "Our list of phases has no other structure of this formula, so none was compared.", "In our tests on oxides, the gap in r²SCAN with a U missed measured ones by 0.5 eV on average, and was about as often too wide as too narrow.", "r²SCAN+U can choose the wrong magnetic order, or give one to a crystal that really has none."], "caution": "Some of these results are doubtful; see the notes after them.", "values": {"formation_energy_eV_per_atom": -2.139, "energy_above_hull_meV_per_atom": 0, "band_gap_eV": 3.58, "gap_is_direct": false, "least_direct_gap_eV": 3.72, "density_g_per_cm3": 4.28, "volume_Å3_per_atom": 14.42, "magnetic_order": "ferromagnetic", "kind_of_order_is_decided_in_this_method": false, "net_moment_μB_per_formula_unit": 3.0, "formation_energy_with_spin_orbit_eV_per_atom": -2.134, "band_gap_with_spin_orbit_eV": 3.57, "dimensions_of_bonding": 3, "is_polar": false, "nearest_neighbours_Å": {"S–O": 1.48, "Te–O": 1.88, "Co–O": 2.06, "Y–O": 2.25}, "neighbours": {"Y": "7 O at 2.25 to 2.52 Å [1 more O at 3.35 Å]", "Co": "6 O (2 at 2.06, 2 at 2.10 and 2 at 2.11 Å) [CoO₆ octahedron, angles 85 to 95°]", "Te": "3 O (2 at 1.88 and 1 at 1.90 Å) [TeO₃ trigonal pyramid]", "S": "4 O at 1.48 Å", "O1": "1 S at 1.48 Å and 1 Co at 2.11 Å (S–O–Co 131°)", "O2 and O7": "1 Te at 1.88 to 1.90 Å, 1 Co at 2.06 to 2.10 Å and 1 Y at 2.25 to 2.52 Å", "O3, O4 and O5": "1 S at 1.48 Å and 1 Y at 2.28 to 2.32 Å", "O6": "1 Te at 1.88 Å and 2 Y at 2.27 and 2.34 Å"}, "shortest_distances_of_other_pairs_Å": {"Y–Co": 3.35, "Y–Y": 3.81}, "lowest_mixture_of_other_formulas": [{"formula": "Co2Te3O8", "space_group": "C2/c", "share_of_atoms": 0.309, "formation_energy_eV_per_atom": -1.256, "structure_is_from": "the Materials Project"}, {"formula": "Y2(SO4)3", "space_group": "Pbcn", "share_of_atoms": 0.304, "formation_energy_eV_per_atom": -2.426, "structure_is_from": "the Materials Project"}, {"formula": "Y4(Te4O10)(SO4)4", "space_group": "P-1", "share_of_atoms": 0.226, "formation_energy_eV_per_atom": -2.203, "structure_is_by_analogy": true}, {"formula": "Y2O2(SO4)", "space_group": "C2/c", "share_of_atoms": 0.161, "formation_energy_eV_per_atom": -3.05, "structure_is_by_analogy": true}], "energy_above_that_mixture_meV_per_atom": -25}, "structure": {"cell": {"a": 5.449, "b": 8.075, "c": 8.086, "alpha": 112.87, "beta": 96.01, "gamma": 107.41}, "sites": [["Y", "2i", 0.3409, 0.473, 0.2648], ["Co", "1a", 0, 0, 0], ["Te", "2i", 0.3719, 0.8515, 0.7365], ["S", "2i", 0.0788, 0.2689, 0.7788], ["O", "2i", 0.0418, 0.9186, 0.2162], ["O", "2i", 0.0547, 0.762, 0.8015], ["O", "2i", 0.1317, 0.6931, 0.3142], ["O", "2i", 0.2075, 0.4272, 0.9678], ["O", "2i", 0.2845, 0.2611, 0.673], ["O", "2i", 0.3697, 0.6089, 0.5737], ["O", "2i", 0.4018, 0.1625, 0.0788]], "relaxed_in": "r²SCAN+U (U = 2.3 eV on Co)", "before_relaxation": {"source": "a calculated one from the Alexandria database", "space_group": "P-1", "cell": {"a": 5.503, "b": 8.168, "c": 8.218, "alpha": 113.11, "beta": 96.26, "gamma": 107.31}, "sites": [["Y", "2i", 0.3389, 0.4747, 0.267], ["Co", "1a", 0, 0, 0], ["Te", "2i", 0.3736, 0.8544, 0.7403], ["S", "2i", 0.0795, 0.2699, 0.7826], ["O", "2i", 0.044, 0.9183, 0.216], ["O", "2i", 0.0537, 0.7628, 0.8016], ["O", "2i", 0.1281, 0.692, 0.3124], ["O", "2i", 0.2044, 0.4262, 0.9718], ["O", "2i", 0.288, 0.2639, 0.681], ["O", "2i", 0.3755, 0.6127, 0.5753], ["O", "2i", 0.4002, 0.1606, 0.0756]]}}, "notes_on_the_results": {"notes": ["Another state ties with parallel spins, which are shown by convention.", "The lowest orders that were compared lie within 1 meV per magnetic atom of each other, so in this method the crystal would order only below about 10 K, if at all, unless other pairs of spins couple more strongly.", "Through its 7 O, Y shares edges with 1 Y, 1 Co and 1 Te, and corners with 2 Te and 3 S. Through its 6 O, Co shares edges with 2 Y, and corners with 4 Te and 2 S. Through its 3 O, Te shares an edge with 1 Y, and corners with 2 Y and 2 Co. Through its 4 O, S shares corners with 3 Y and 1 Co.", "The formation energy is relative to hcp Y (ferromagnetic in r²SCAN, unlike the real metal; the moments lower that metal by about 40 meV per Y atom), Co's fitted energy, trigonal Te, orthorhombic S₈ and O₂'s fitted energy.", "The magnetic order is undecided, since the lowest states are too close to rank with confidence.", "The gap depends on the order: in r²SCAN+U and on the same k-points, another state, with opposed spins and no net moment, has a gap that is 0.11 eV wider.", "Occupations of the d shells' natural orbitals, out of 1 for each spin, with U = 2.3 eV on Co: Co, majority 1.00 × 3, 0.99 × 2 and minority 0.99 × 2, 0.13, 0.10, 0.04.", "The electrons with a U may settle in several states, and this is the lowest that a search found in this cell.", "The band gap is indirect, from the zone-boundary point k = (0.5, −0.5, 0.5) to a point near k = (0, 0.27, −0.2). Both edges of the gap belong to the minority spin. The least direct gap within one spin lies at a point near k = (0.33, −0.2, 0.27). Here k is in the reciprocal axes of the conventional cell."]}, "run_times": {"relaxation_and_ground_state": ["The learned potential PET-OMat, first guess at the structure, which DFT may not use (21 atoms): 13 s on 4 vCPUs (AMD EPYC).", "r²SCAN+U single point, 20 runs (spin-polarised): from 9 s (21 atoms, 24 k-points, light settings) to 78 s (42 atoms, 80 k-points) on 16 vCPUs (AMD EPYC), summing to 8.5 min.", "r²SCAN+U single point (21 atoms, 45 k-points, light settings): 18 s on 4 vCPUs (AMD EPYC).", "r²SCAN+U search for the lowest filling of the orbitals, 2 runs (21 atoms, 12 k-points, spin-polarised, light settings): 32 s to 4.0 min each on 4 vCPUs (AMD EPYC).", "r²SCAN+U relaxation (21 atoms, 45 k-points, spin-polarised, 7 steps): 33 s on 16 vCPUs (AMD EPYC).", "r²SCAN+U single point with band energies, 3 runs (21 atoms, spin-polarised): from 15 s (36 k-points, bands at 19 k-points) to 66 s (160 k-points, bands at 150 k-points) on 16 vCPUs (AMD EPYC), summing to 2.0 min.", "r²SCAN+U+SOC single point with band energies (21 atoms, 36 k-points, bands at 19 k-points): 49 s on 16 vCPUs (AMD EPYC).", "Together these used 3.5 vCPU-hours."]}}